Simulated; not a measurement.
{"property": "core-level binding energies and their shifts (XPS)", "surface": "α-cristobalite SiO₂(101) with 2.4 OSiMe₃ and 2.4 OH per nm²", "species": "Sn(NMe2)4 (tetrakis(dimethylamido)tin), after a reaction on the surface. It is split into C4H12N2Sn (with no bond to the surface), C2H6N (bonded to the surface's Si) and C3H9N (with CH3 from the slab, with no bond to the surface). Within the adsorbate 2 Sn–N bonds opened. Within the slab 1 Si–C bond opened.", "structure_from": "r²SCAN+rVV10 in our DFT code relaxed it, after a search with a learned potential. That search was for the whole adsorbate and met this product on the way, so other products may lie lower, and the barrier to it wasn't calculated. In that functional it lies at -1.45 eV from the clean slab and the free adsorbate.", "series": ["Core levels of the products of the adsorption of the compounds M(NMe2)4 on α-cristobalite SiO₂(101) with 2.4 OSiMe₃ and 2.4 OH per nm², changing the central atom M", "Core levels of the products of the adsorption of Sn(NMe2)4 on the metals, nitrides and oxides that meet in selective deposition, changing the surface", "Core levels of the products of the adsorption of Sn(NMe2)4 on α-cristobalite SiO₂(101), changing how the surface is ended"], "slab": "The slab was cut from the bulk crystal, with two sheets of tetrahedra. Its lowest layers are held at the bulk's places, and their cut bonds are capped with H. Its top was annealed with the learned potential PET-MAD-S 1.6, and r²SCAN+rVV10 then chose among several forms. SiMe₃ took the place of H in half of the silanols. Here its cell has 64 O, 36 Si, 72 H, 20 C, Sn and 4 N in all, on 1.63 nm², which makes 0.61 of the added species per nm². The groups are crowded, and this is one of several ways to place them.", "definition": "A binding energy is the energy that takes one electron out of that atom's core shell, with the other electrons relaxed and the nuclei held, as in the main line of an X-ray photoelectron spectrum (XPS). It counts from the clean face's vacuum level, with the substrate's own lines held where they are on the clean face, as spectra are aligned in practice. A measured spectrum counts from the sample's Fermi level, and so lies several eV lower, so it's the distances between the lines here, the substrate's included, that compare with one. A shift is this line less the other, so that a positive one is a higher binding energy. Its initial-state part is the change in the depth of the shell's Kohn–Sham level without a hole, and its final-state part is the rest, which is negative where the hole is better screened. Satellites, multiplets and vibrations are left out.", "method": "Plane-wave PAW DFT in VASP 6.6.1, in r²SCAN, HSE06 and PBEsol, all on that one structure, with a cutoff of 450 eV, real-space projectors, Gaussian smearing of 0.05 eV, the Γ point, and the Coulomb kernel cut off across the vacuum. The PAW files are O, Si_GW, H, C, Sn_d and N_GW. Each energy is the difference of two self-consistent total energies, with and without the hole (ΔSCF). The hole is spherical and has no spin, and the rest of the core is frozen. The runs have no spin. The electron leaves the slab. Our own classical correction turns the thin slab, with a hole in every cell, into a thick solid with one hole. It treats the hole as a charge in a layered dielectric (after Komsa and Pasquarello, Phys. Rev. Lett. 110, 095505, 2013), whose permittivity is the slab's own answer to a field in r²SCAN. With a hole the bands' fillings are held, with few or no empty bands, so VASP's warnings of too few bands and of their order are expected. The energy is minimised until a step gains under 3 meV, or for at most 16 steps (twice, if those still gain over 30), in PBEsol from the ground state's orbitals, and then in each other functional from the last one's. That aims at the state which grows out of the ground state, though where the hole pulls an empty level down, electrons can drift into it. Charges are Bader's, from critic2, and count the hole's own. They're only a rough guide to a shift, since a hole makes its atom's basin swell, and the border between two atoms of one element moves easily. So a species' gain of Bader electrons overstates what the hole draws from the slab, most of all where its atom is bonded to the surface. A bond here is a distance within about 0.4 Å of the sum of two covalent radii.", "scale": "The calculation gives only differences, so each functional is made to match one measured line of each element, which no shift depends on: Sn 3d5/2 at 484.9 eV from the Fermi level in white tin (as given by the X-Ray Data Booklet), with HSE06 made to match r²SCAN on SnMe4 gas instead; N 1s at 405.52 eV in NH3 gas (as given by Jana and Herbert, 2023); C 1s at 290.84 eV in CH4 gas (as given by Wang and Chong, 2025); Si 2p3/2 at 107.1 eV in SiH4 gas (our estimate from the 107.3 eV that Ozaki et al., 2016 give for Si 2p, which we take for the doublet's centre); O 1s at 539.9 eV in H2O gas (as given by Ozaki et al., 2016). ", "known_errors": "Our lab check was on OH, water and small molecules on oxides, half of them on TiO₂. r²SCAN missed 14 measured shifts between two lines of one element in one sample by 0.30 eV on average, or 11% of their mean size (HSE06 by 0.31 eV and PBEsol by 0.29 eV), and by 1.1 at most, and had the right sign in 14 of the 14 of 0.2 eV or more. It missed 4 distances between lines of unlike elements by 0.34 eV on average, or 0.16% (HSE06 by 0.26 eV and PBEsol by 0.53 eV), and by 0.5 at most. That met our own marks. It had no case like this one, with such a species on this sort of substrate, so these values' errors may be larger. The scale of Sn is set in a metallic crystal, and carries over to other materials less well. On such scales r²SCAN's binding energies of gases were off from measurements by -0.1 to +0.1 eV for Sn, -1.2 to -0.3 eV for Ti, -1.1 to -0.3 eV for Cr, +0.3 to +0.4 eV for Fe and +0.2 to +0.9 eV for Co (at most 0.3%), and no other element was tested. A distance between such a line and another element's has that error too, and shifts between like compounds should be surer. On the molecules by which we chose the PAW files, r²SCAN's shifts differed on average from those of all-electron PySCF, whose whole core relaxes, by 0.03 eV for Sn (1%; 5 molecules; 0.17 eV in the final-state part alone), 0.04 eV for N (1%; 8 molecules; 0.02 eV in the final-state part alone), 0.05 eV for C (1%; 10 molecules; 0.03 eV in the final-state part alone), 0.18 eV for Si (7%; 6 molecules; 0.11 eV in the final-state part alone) and 0.03 eV for O (2%; 8 molecules; 0.05 eV in the final-state part alone). In tests on a few insulators and semiconductors, a line moved by 0.03 eV on average and 0.16 at most with the holes twice as far apart, at the same coverage (21 holes, in PBEsol); by 0.03 eV on average and 0.10 at most with a thicker slab (9 holes, in PBEsol); by 0.01 eV on average and 0.08 at most with a finer k-mesh (15 holes, in PBEsol); by 0.03 eV on average and 0.13 at most with a cutoff of 600 eV and exact projectors (9 holes, in r²SCAN). Between our thin slabs of one compound, the distance of the substrate's own lines from each other varies by up to about 0.4 eV (0.7 in SrTiO₃). No shift of a surface species from a free molecule was checked against measurements, and such a one also has the error of the face's vacuum level. The lines are for this coverage, and include the field of the species in the other cells. In three PBEsol tests outside metals, a quarter of the coverage moved a line by 0.14 to 0.37 eV, or 14 to 27% of the species' change to the vacuum level. A line also depends on its structure: bonds 0.02 Å shorter moved one molecule's Hf 4f by 0.22 eV.", "substrate": {"about": "Its own lines are of a hole on one atom near the clean slab's middle, which is only 7 Å under its outermost atoms, moved by their initial-state shifts to the mean of that element's atoms there.", "binding_energy_eV": {"Si 2p3/2": {"r²SCAN": 107.84, "HSE06": 107.87, "PBEsol": 107.58}, "O 1s": {"r²SCAN": 537.27, "HSE06": 537.23, "PBEsol": 537.22}}, "electronic_permittivity_in_the_slab's_middle_in_r²SCAN": 2.2, "change_of_the_vacuum_level_from_the_clean_face's_in_r²SCAN_eV": -0.21}, "lines": [{"line": "Sn 3d5/2", "atom": "Sn1", "which_is": "Sn in C4H12N2Sn (which has no bond to the surface), bonded to 2 N", "atoms_like_it_with_itself": 1, "bond_lengths_ang": {"N": [2.08, 2.09]}, "height_over_the_clean_face's_outermost_heavy_atom_ang": 2.3, "binding_energy_eV": {"r²SCAN": 490.0, "HSE06": 490.11, "PBEsol": 489.82}, "shifts": [{"from": "free Sn(NMe2)4's Sn bonded to 4 N", "eV": {"r²SCAN": -1.48, "HSE06": -1.47, "PBEsol": -1.51}, "initial-state_part_in_r²SCAN_eV": -0.87, "final-state_part_in_r²SCAN_eV": -0.61}], "in_r²SCAN": {"bader_charge_without_and_with_the_hole_e": [1.16, 1.54], "species'_gain_of_bader_electrons_with_the_hole": 0.13, "correction_for_the_hole's_images_already_included_eV": 2.54}}, {"line": "N 1s", "atom": "N2", "which_is": "N in C2H6N, bonded to 2 C, and to Si of the surface", "atoms_like_it_with_itself": 1, "bond_lengths_ang": {"C": [1.46, 1.47], "surface Si": [1.73]}, "height_over_the_clean_face's_outermost_heavy_atom_ang": -0.6, "binding_energy_eV": {"r²SCAN": 402.79, "HSE06": 402.83, "PBEsol": 402.9}, "shifts": [{"from": "free Sn(NMe2)4's N bonded to 2 C and Sn", "eV": {"r²SCAN": -0.59, "HSE06": -0.61, "PBEsol": -0.64}, "initial-state_part_in_r²SCAN_eV": -0.06, "final-state_part_in_r²SCAN_eV": -0.53}], "in_r²SCAN": {"bader_charge_without_and_with_the_hole_e": [-1.52, -1.33], "species'_gain_of_bader_electrons_with_the_hole": 0.21, "correction_for_the_hole's_images_already_included_eV": 2.37}}, {"line": "C 1s", "atom": "C3", "which_is": "C in C2H6N, bonded to 3 H and N", "atoms_like_it_with_itself": 2, "bond_lengths_ang": {"H": [1.09, 1.09, 1.1], "N": [1.47]}, "height_over_the_clean_face's_outermost_heavy_atom_ang": -1.1, "binding_energy_eV": {"r²SCAN": 289.64, "HSE06": 289.65, "PBEsol": 289.57}, "shifts": [{"from": "free Sn(NMe2)4's C bonded to 3 H and N", "eV": {"r²SCAN": -1.33, "HSE06": -1.33, "PBEsol": -1.38}, "initial-state_part_in_r²SCAN_eV": -0.39, "final-state_part_in_r²SCAN_eV": -0.94}], "in_r²SCAN": {"bader_charge_without_and_with_the_hole_e": [0.31, -0.78], "species'_gain_of_bader_electrons_with_the_hole": 0.15, "range_of_the_like_atoms'_initial-state_shifts_from_this_one_eV": [0.0, 0.24], "correction_for_the_hole's_images_already_included_eV": 2.35}}, {"line": "C 1s", "atom": "C4", "which_is": "C in C2H6N, bonded to 3 H and N", "atoms_like_it_with_itself": 2, "bond_lengths_ang": {"H": [1.09, 1.09, 1.1], "N": [1.46]}, "height_over_the_clean_face's_outermost_heavy_atom_ang": 4.9, "binding_energy_eV": {"r²SCAN": 290.71, "HSE06": 290.73, "PBEsol": 290.65}, "shifts": [{"from": "free Sn(NMe2)4's C bonded to 3 H and N", "eV": {"r²SCAN": -0.26, "HSE06": -0.26, "PBEsol": -0.3}, "initial-state_part_in_r²SCAN_eV": 0.21, "final-state_part_in_r²SCAN_eV": -0.47}], "in_r²SCAN": {"bader_charge_without_and_with_the_hole_e": [0.32, -0.75], "species'_gain_of_bader_electrons_with_the_hole": 0.17, "range_of_the_like_atoms'_initial-state_shifts_from_this_one_eV": [0.0, 0.15], "correction_for_the_hole's_images_already_included_eV": 2.73}}, {"line": "N 1s", "atom": "N5", "which_is": "N in C2H6N, bonded to 2 C, and to C of the surface", "atoms_like_it_with_itself": 1, "bond_lengths_ang": {"C": [1.46, 1.46], "surface C": [1.46]}, "height_over_the_clean_face's_outermost_heavy_atom_ang": 4.8, "binding_energy_eV": {"r²SCAN": 404.46, "HSE06": 404.53, "PBEsol": 404.55}, "shifts": [{"from": "free Sn(NMe2)4's N bonded to 2 C and Sn", "eV": {"r²SCAN": 1.08, "HSE06": 1.09, "PBEsol": 1.0}, "initial-state_part_in_r²SCAN_eV": 1.19, "final-state_part_in_r²SCAN_eV": -0.11}], "in_r²SCAN": {"bader_charge_without_and_with_the_hole_e": [-1.15, -1.16], "species'_gain_of_bader_electrons_with_the_hole": 0.35, "correction_for_the_hole's_images_already_included_eV": 2.72}}, {"line": "N 1s", "atom": "N6", "which_is": "N in C4H12N2Sn (which has no bond to the surface), bonded to 2 C and Sn", "atoms_like_it_with_itself": 2, "bond_lengths_ang": {"C": [1.44, 1.44], "Sn": [2.08]}, "height_over_the_clean_face's_outermost_heavy_atom_ang": 1.8, "binding_energy_eV": {"r²SCAN": 401.88, "HSE06": 401.89, "PBEsol": 402.02}, "shifts": [{"from": "free Sn(NMe2)4's N bonded to 2 C and Sn", "eV": {"r²SCAN": -1.5, "HSE06": -1.55, "PBEsol": -1.53}, "initial-state_part_in_r²SCAN_eV": -0.84, "final-state_part_in_r²SCAN_eV": -0.66}], "in_r²SCAN": {"bader_charge_without_and_with_the_hole_e": [-1.31, -1.2], "species'_gain_of_bader_electrons_with_the_hole": 0.12, "range_of_the_like_atoms'_initial-state_shifts_from_this_one_eV": [0.0, 0.08], "correction_for_the_hole's_images_already_included_eV": 2.51}}, {"line": "C 1s", "atom": "C7", "which_is": "C in C4H12N2Sn (which has no bond to the surface), bonded to 3 H and N", "atoms_like_it_with_itself": 4, "bond_lengths_ang": {"H": [1.09, 1.11, 1.11], "N": [1.44]}, "height_over_the_clean_face's_outermost_heavy_atom_ang": 2.2, "binding_energy_eV": {"r²SCAN": 289.89, "HSE06": 289.9, "PBEsol": 289.86}, "shifts": [{"from": "free Sn(NMe2)4's C bonded to 3 H and N", "eV": {"r²SCAN": -1.08, "HSE06": -1.08, "PBEsol": -1.09}, "initial-state_part_in_r²SCAN_eV": -0.32, "final-state_part_in_r²SCAN_eV": -0.76}], "in_r²SCAN": {"bader_charge_without_and_with_the_hole_e": [0.37, -0.7], "species'_gain_of_bader_electrons_with_the_hole": 0.08, "range_of_the_like_atoms'_initial-state_shifts_from_this_one_eV": [-0.07, 0.04], "correction_for_the_hole's_images_already_included_eV": 2.53}}, {"line": "Si 2p3/2", "atom": "Si8", "which_is": "surface Si bonded to O and 2 C, and to N of the species", "atoms_like_it_with_itself": 1, "bond_lengths_ang": {"O": [1.66], "C": [1.85, 1.85], "species N": [1.73]}, "height_over_the_clean_face's_outermost_heavy_atom_ang": -1.2, "binding_energy_eV": {"r²SCAN": 105.69, "HSE06": 105.71, "PBEsol": 105.57}, "shifts": [{"from": "the substrate's own line", "eV": {"r²SCAN": -2.16, "HSE06": -2.16, "PBEsol": -2.01}, "initial-state_part_in_r²SCAN_eV": -1.69, "final-state_part_in_r²SCAN_eV": -0.47}], "in_r²SCAN": {"bader_charge_without_and_with_the_hole_e": [2.97, 2.51], "correction_for_the_hole's_images_already_included_eV": 2.34}}, {"line": "C 1s", "atom": "C9", "which_is": "surface C bonded to 3 H, and to N of the species", "atoms_like_it_with_itself": 1, "bond_lengths_ang": {"H": [1.09, 1.09, 1.1], "species N": [1.46]}, "height_over_the_clean_face's_outermost_heavy_atom_ang": 5.4, "binding_energy_eV": {"r²SCAN": 290.79, "HSE06": 290.81, "PBEsol": 290.72}, "in_r²SCAN": {"bader_charge_without_and_with_the_hole_e": [0.32, -0.79], "correction_for_the_hole's_images_already_included_eV": 2.75}}], "agreement_of_the_functionals": {"shifts_whose_sign_they_agree_on": 8, "shifts_whose_sign_they_disagree_on": 0, "their_mean_span": "0.06 eV, or 5% of the shifts' mean size"}, "clean_face's_top_atoms'_binding_energies_in_r²SCAN_eV": ["C bonded to 3 H and Si, 0.0 Å deep: 289.00", "Si bonded to O and 3 C, 1.4 Å deep: 105.70", "Si bonded to 4 O, 4.9 Å deep: 107.86", "C bonded to 3 H and Si, 0.8 Å deep: 288.84", "C bonded to 3 H and Si, 1.9 Å deep: 288.60", "Si bonded to 4 O, 4.3 Å deep: 107.73"], "structure": {"about": "In Å, with z along the outward normal. The atoms with lines are numbered, and the rest of the species and the slab's nearest atoms follow.", "cell_ang": [[12.857, 0.0, 0.0], [-2.052, 12.692, 0.0], [0.0, 0.0, 28.0]], "atoms": ["Sn1 0.00 0.00 0.00", "N2 -0.25 0.77 -2.87", "C3 -0.90 -0.44 -3.39", "C4 -0.41 -2.30 2.58", "N5 -0.07 -0.88 2.52", "N6 0.71 -1.89 -0.52", "C7 -2.80 -1.57 -0.06", "Si8 1.34 1.13 -3.47", "C9 -1.11 -0.07 3.15", "N -2.06 -0.34 -0.09", "C -2.93 0.80 0.06", "H -3.49 -1.66 -0.92", "H -3.43 -1.64 0.84", "H -2.14 -2.44 -0.08", "H -2.37 1.73 0.08", "H -3.53 0.75 0.99", "H -3.67 0.87 -0.77", "C -1.18 1.89 -2.78", "H -1.73 -0.71 -2.72", "H -0.20 -1.27 -3.40", "H -1.31 -0.30 -4.39", "H -2.14 1.53 -2.40", "H -0.80 2.63 -2.07", "H -1.37 2.39 -3.74", "C 0.14 -2.96 -1.27", "C 2.08 -2.18 -0.16", "H 0.04 -3.90 -0.68", "H -0.85 -2.71 -1.65", "H 0.76 -3.22 -2.15", "H 2.16 -3.01 0.56", "H 2.56 -1.31 0.29", "H 2.68 -2.47 -1.04", "C 1.22 -0.63 3.14", "H -1.39 -2.45 2.12", "H -0.44 -2.67 3.61", "H 0.33 -2.87 2.01", "H 1.49 0.42 3.02", "H 1.98 -1.24 2.66", "H 1.21 -0.87 4.22", "H -0.86 0.99 3.04", "H -2.06 -0.25 2.65", "H -1.21 -0.30 4.22", "O 1.25 1.41 -5.10", "C 2.00 2.67 -2.68", "C 2.42 -0.33 -3.17", "H 1.93 -1.29 -3.30", "H -0.19 4.73 -2.67", "O -2.51 1.11 -5.75", "H -0.67 -4.63 -3.27", "H 0.95 -1.31 -5.51", "H 2.79 -0.29 -2.14", "H 3.08 2.73 -2.87", "H 4.82 -1.92 -2.12", "H 3.28 -0.32 -3.84", "H 1.85 2.67 -1.60", "H 1.55 3.57 -3.09", "H -2.89 1.99 -5.71", "H -3.07 3.87 -2.22", "H -3.17 -3.68 -2.46", "H -4.35 -0.33 -3.12", "O -1.61 -1.01 -7.01", "O 1.34 -2.18 -5.63", "O -2.39 4.72 -5.05"]}, "run_times": ["the ground state of a slab in VASP, in PBEsol and then r²SCAN and then HSE06, with its answer to a field (197 atoms): 3,336 s on 16 vCPUs (AMD EPYC).", "a core hole of a slab in VASP, in PBEsol and then r²SCAN and then HSE06, 9 runs (197 atoms): 1,046 to 3,108 s each on 16 vCPUs (AMD EPYC, Intel Xeon)."]}